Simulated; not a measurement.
{"formula": "K2YF5", "space_group": "Pnma", "property": "infrared spectrum", "method": {"name": "r²SCAN, from the harmonic vibrations at Γ and the Born charges", "program": "dft", "known_error": "In our tests of r²SCAN on 200 measured infrared and Raman lines of 41 crystals, half of the frequencies were within 1.6% and nine in ten within 7%, soft ones worst, but no intensity was compared with a measurement."}, "notes": ["By symmetry, the optical modes are 14Ag + 10B1g + 14B2g + 10B3g, seen in Raman spectra alone; 13B1u + 9B2u + 13B3u, seen in infrared spectra alone; and 10Au, seen in neither.", "Only a few kinds of bond are examined in naming a mode's motion, so it may also stretch others.", "The lines are at their harmonic, transverse frequencies. Stability away from Γ wasn't calculated. Intensities are areas, averaged over directions and for a mole of the formula as it's written. A relative one has the largest as 100, and is null where symmetry forbids the line. Brackets give the direction of the field that is absorbed. Only the main shares of the kinetic energy are given.", "The remaining notes are on the crystal's structure and ground state.", "The gap of a halide in r²SCAN is typically 25 to 35% too narrow, by our tests."], "structure": {"cell": {"a": 10.723, "b": 7.244, "c": 6.563}, "sites": [["K", "8d", 0.1709, 0.0035, 0.0359], ["Y", "4c", 0.003, 0.25, 0.5652], ["F", "4c", 0.0122, 0.25, 0.8978], ["F", "4c", 0.1683, 0.25, 0.3705], ["F", "4c", 0.3063, 0.25, 0.8383], ["F", "8d", 0.0761, 0.5351, 0.649]], "relaxed_in": "r²SCAN", "starting_structure": "a measured one from the Crystallography Open Database"}, "values": {"infrared_active_lines": 35, "strongest_line_cm-1": 364, "its_intensity_km_per_mol": 298, "total_intensity_km_per_mol": 1700, "highest_polar_longitudinal_frequency_cm-1": 465, "lines": [{"frequency_cm-1": 64, "symmetry": "B3u (∥ a)", "relative_intensity": 1, "raman_active": false, "kinetic_energy": "Y 49%, F 41%"}, {"frequency_cm-1": 69, "symmetry": "Au", "relative_intensity": null, "raman_active": false, "kinetic_energy": "Y 57%, F 34%"}, {"frequency_cm-1": 71, "symmetry": "B1g", "relative_intensity": null, "raman_active": true, "kinetic_energy": "K 86%"}, {"frequency_cm-1": 71, "symmetry": "Ag", "relative_intensity": null, "raman_active": true, "kinetic_energy": "K 55%, F 42%"}, {"frequency_cm-1": 74, "symmetry": "B1u (∥ c)", "relative_intensity": 1, "raman_active": false, "kinetic_energy": "Y 49%, F 40%"}, {"frequency_cm-1": 74, "symmetry": "Au", "relative_intensity": null, "raman_active": false, "kinetic_energy": "K 87%"}, {"frequency_cm-1": 81, "symmetry": "B3g", "relative_intensity": null, "raman_active": true, "kinetic_energy": "K 74%, F 25%"}, {"frequency_cm-1": 86, "symmetry": "B2g", "relative_intensity": null, "raman_active": true, "kinetic_energy": "Y 47%, F 40%"}, {"frequency_cm-1": 102, "symmetry": "B2u (∥ b)", "relative_intensity": 0, "raman_active": false, "kinetic_energy": "K 66%, Y 19%, F 15%"}, {"frequency_cm-1": 103, "symmetry": "B1g", "relative_intensity": null, "raman_active": true, "kinetic_energy": "F 60%, K 40%"}, {"frequency_cm-1": 108, "symmetry": "B3g", "relative_intensity": null, "raman_active": true, "kinetic_energy": "K 51%, F 46%"}, {"frequency_cm-1": 108, "symmetry": "B2u (∥ b)", "relative_intensity": 2, "raman_active": false, "kinetic_energy": "F 61%, K 34%"}, {"frequency_cm-1": 114, "symmetry": "Au", "relative_intensity": null, "raman_active": false, "kinetic_energy": "F 79%, K 20%"}, {"frequency_cm-1": 115, "symmetry": "Ag", "relative_intensity": null, "raman_active": true, "kinetic_energy": "Y 45%, F 41%"}, {"frequency_cm-1": 118, "symmetry": "B1u (∥ c)", "relative_intensity": 12, "raman_active": false, "kinetic_energy": "K 77%, F 15%"}, {"frequency_cm-1": 119, "symmetry": "B2g", "relative_intensity": null, "raman_active": true, "kinetic_energy": "F 68%, Y 25%"}, {"frequency_cm-1": 122, "symmetry": "B3u (∥ a)", "relative_intensity": 17, "raman_active": false, "kinetic_energy": "F 50%, K 41%"}, {"frequency_cm-1": 125, "symmetry": "B2u (∥ b)", "relative_intensity": 1, "raman_active": false, "kinetic_energy": "K 79%, F 21%"}, {"frequency_cm-1": 125, "symmetry": "Au", "relative_intensity": null, "raman_active": false, "kinetic_energy": "K 94%"}, {"frequency_cm-1": 129, "symmetry": "B1u (∥ c)", "relative_intensity": 5, "raman_active": false, "kinetic_energy": "K 75%"}, {"frequency_cm-1": 129, "symmetry": "Ag", "relative_intensity": null, "raman_active": true, "kinetic_energy": "K 50%, F 27%, Y 23%"}, {"frequency_cm-1": 130, "symmetry": "B3g", "relative_intensity": null, "raman_active": true, "kinetic_energy": "K 60%, F 35%"}, {"frequency_cm-1": 132, "symmetry": "Ag", "relative_intensity": null, "raman_active": true, "kinetic_energy": "F 49%, Y 38%"}, {"frequency_cm-1": 134, "symmetry": "B2g", "relative_intensity": null, "raman_active": true, "kinetic_energy": "K 54%, F 37%"}, {"frequency_cm-1": 139, "symmetry": "B3u (∥ a)", "relative_intensity": 0, "raman_active": false, "kinetic_energy": "K 77%, F 20%"}, {"frequency_cm-1": 139, "symmetry": "B1g", "relative_intensity": null, "raman_active": true, "kinetic_energy": "K 96%"}, {"frequency_cm-1": 143, "symmetry": "Au", "relative_intensity": null, "raman_active": false, "kinetic_energy": "K 76%, F 19%"}, {"frequency_cm-1": 144, "symmetry": "B3g", "relative_intensity": null, "raman_active": true, "kinetic_energy": "F 49%, K 46%"}, {"frequency_cm-1": 145, "symmetry": "B2g", "relative_intensity": null, "raman_active": true, "kinetic_energy": "K 50%, Y 25%, F 25%"}, {"frequency_cm-1": 151, "symmetry": "B1g", "relative_intensity": null, "raman_active": true, "kinetic_energy": "K 63%, F 37%"}, {"frequency_cm-1": 153, "symmetry": "B2u (∥ b)", "relative_intensity": 11, "raman_active": false, "kinetic_energy": "K 48%, F 36%, Y 16%"}, {"frequency_cm-1": 159, "symmetry": "Ag", "relative_intensity": null, "raman_active": true, "kinetic_energy": "K 93%"}, {"frequency_cm-1": 159, "symmetry": "B2g", "relative_intensity": null, "raman_active": true, "kinetic_energy": "K 62%, F 22%, Y 16%"}, {"frequency_cm-1": 167, "symmetry": "B1u (∥ c)", "relative_intensity": 0, "raman_active": false, "kinetic_energy": "F 49%, K 45%"}, {"frequency_cm-1": 167, "symmetry": "B1g", "relative_intensity": null, "raman_active": true, "kinetic_energy": "F 84%"}, {"frequency_cm-1": 170, "symmetry": "B1u (∥ c)", "relative_intensity": 13, "raman_active": false, "kinetic_energy": "F 85%"}, {"frequency_cm-1": 173, "symmetry": "Ag", "relative_intensity": null, "raman_active": true, "kinetic_energy": "K 59%, Y 21%, F 19%"}, {"frequency_cm-1": 175, "symmetry": "B3g", "relative_intensity": null, "raman_active": true, "kinetic_energy": "F 63%, K 33%"}, {"frequency_cm-1": 177, "symmetry": "Au", "relative_intensity": null, "raman_active": false, "kinetic_energy": "F 89%"}, {"frequency_cm-1": 179, "symmetry": "B3u (∥ a)", "relative_intensity": 0, "raman_active": false, "kinetic_energy": "F 81%"}, {"frequency_cm-1": 182, "symmetry": "B2g", "relative_intensity": null, "raman_active": true, "kinetic_energy": "F 64%, Y 18%, K 18%"}, {"frequency_cm-1": 190, "symmetry": "Ag", "relative_intensity": null, "raman_active": true, "kinetic_energy": "F 74%, Y 21%"}, {"frequency_cm-1": 190, "symmetry": "B3u (∥ a)", "relative_intensity": 31, "raman_active": false, "kinetic_energy": "F 59%, K 41%"}, {"frequency_cm-1": 193, "symmetry": "B3u (∥ a)", "relative_intensity": 4, "raman_active": false, "kinetic_energy": "K 67%, F 32%"}, {"frequency_cm-1": 194, "symmetry": "B2u (∥ b)", "relative_intensity": 32, "raman_active": false, "kinetic_energy": "F 66%, K 34%"}, {"frequency_cm-1": 200, "symmetry": "B1u (∥ c)", "relative_intensity": 15, "raman_active": false, "kinetic_energy": "F 58%, K 36%"}, {"frequency_cm-1": 201, "symmetry": "B2g", "relative_intensity": null, "raman_active": true, "kinetic_energy": "K 76%, F 17%"}, {"frequency_cm-1": 201, "symmetry": "B1g", "relative_intensity": null, "raman_active": true, "kinetic_energy": "F 66%, Y 33%"}, {"frequency_cm-1": 203, "symmetry": "Ag", "relative_intensity": null, "raman_active": true, "kinetic_energy": "F 95%"}, {"frequency_cm-1": 207, "symmetry": "B3g", "relative_intensity": null, "raman_active": true, "kinetic_energy": "F 66%, K 28%"}, {"frequency_cm-1": 211, "symmetry": "B2u (∥ b)", "relative_intensity": 45, "raman_active": false, "kinetic_energy": "F 90%"}, {"frequency_cm-1": 215, "symmetry": "Au", "relative_intensity": null, "raman_active": false, "kinetic_energy": "F 89%"}, {"frequency_cm-1": 220, "symmetry": "B1g", "relative_intensity": null, "raman_active": true, "kinetic_energy": "F 90%"}, {"frequency_cm-1": 225, "symmetry": "B2g", "relative_intensity": null, "raman_active": true, "kinetic_energy": "F 85%"}, {"frequency_cm-1": 227, "symmetry": "B3g", "relative_intensity": null, "raman_active": true, "kinetic_energy": "F 90%"}, {"frequency_cm-1": 238, "symmetry": "B1u (∥ c)", "relative_intensity": 2, "raman_active": false, "kinetic_energy": "F 91%"}, {"frequency_cm-1": 239, "symmetry": "B2u (∥ b)", "relative_intensity": 5, "raman_active": false, "kinetic_energy": "F 97%"}, {"frequency_cm-1": 244, "symmetry": "B3u (∥ a)", "relative_intensity": 6, "raman_active": false, "kinetic_energy": "F 73%, Y 20%"}, {"frequency_cm-1": 262, "symmetry": "B1u (∥ c)", "relative_intensity": 10, "raman_active": false, "kinetic_energy": "F 89%"}, {"frequency_cm-1": 262, "symmetry": "Ag", "relative_intensity": null, "raman_active": true, "kinetic_energy": "F 87%"}, {"frequency_cm-1": 264, "symmetry": "Au", "relative_intensity": null, "raman_active": false, "kinetic_energy": "F 88%", "motion": "stretches Y–F"}, {"frequency_cm-1": 267, "symmetry": "Au", "relative_intensity": null, "raman_active": false, "kinetic_energy": "F 99%"}, {"frequency_cm-1": 267, "symmetry": "B2u (∥ b)", "relative_intensity": 46, "raman_active": false, "kinetic_energy": "F 88%"}, {"frequency_cm-1": 268, "symmetry": "B3u (∥ a)", "relative_intensity": 7, "raman_active": false, "kinetic_energy": "F 86%"}, {"frequency_cm-1": 268, "symmetry": "B3g", "relative_intensity": null, "raman_active": true, "kinetic_energy": "Y 52%, F 47%"}, {"frequency_cm-1": 280, "symmetry": "B2g", "relative_intensity": null, "raman_active": true, "kinetic_energy": "F 94%"}, {"frequency_cm-1": 285, "symmetry": "B1g", "relative_intensity": null, "raman_active": true, "kinetic_energy": "F 73%, Y 27%"}, {"frequency_cm-1": 294, "symmetry": "B1u (∥ c)", "relative_intensity": 21, "raman_active": false, "kinetic_energy": "F 86%", "motion": "stretches Y–F"}, {"frequency_cm-1": 298, "symmetry": "Ag", "relative_intensity": null, "raman_active": true, "kinetic_energy": "F 98%", "motion": "stretches Y–F"}, {"frequency_cm-1": 310, "symmetry": "B3u (∥ a)", "relative_intensity": 9, "raman_active": false, "kinetic_energy": "F 85%", "motion": "stretches Y–F"}, {"frequency_cm-1": 315, "symmetry": "B2g", "relative_intensity": null, "raman_active": true, "kinetic_energy": "F 99%", "motion": "stretches Y–F"}, {"frequency_cm-1": 321, "symmetry": "B1g", "relative_intensity": null, "raman_active": true, "kinetic_energy": "F 90%", "motion": "stretches Y–F"}, {"frequency_cm-1": 322, "symmetry": "B3g", "relative_intensity": null, "raman_active": true, "kinetic_energy": "F 91%", "motion": "stretches Y–F"}, {"frequency_cm-1": 331, "symmetry": "Au", "relative_intensity": null, "raman_active": false, "kinetic_energy": "F 88%", "motion": "stretches Y–F"}, {"frequency_cm-1": 331, "symmetry": "B2u (∥ b)", "relative_intensity": 63, "raman_active": false, "kinetic_energy": "F 89%", "motion": "stretches Y–F"}, {"frequency_cm-1": 332, "symmetry": "B1u (∥ c)", "relative_intensity": 0, "raman_active": false, "kinetic_energy": "F 99%", "motion": "stretches Y–F"}, {"frequency_cm-1": 340, "symmetry": "B3u (∥ a)", "relative_intensity": 78, "raman_active": false, "kinetic_energy": "F 73%, Y 27%", "motion": "stretches Y–F"}, {"frequency_cm-1": 341, "symmetry": "Ag", "relative_intensity": null, "raman_active": true, "kinetic_energy": "F 98%", "motion": "stretches Y–F"}, {"frequency_cm-1": 353, "symmetry": "B3u (∥ a)", "relative_intensity": 6, "raman_active": false, "kinetic_energy": "F 98%", "motion": "stretches Y–F"}, {"frequency_cm-1": 358, "symmetry": "Ag", "relative_intensity": null, "raman_active": true, "kinetic_energy": "F 86%", "motion": "stretches Y–F"}, {"frequency_cm-1": 359, "symmetry": "B2g", "relative_intensity": null, "raman_active": true, "kinetic_energy": "F 87%", "motion": "stretches Y–F"}, {"frequency_cm-1": 363, "symmetry": "B2g", "relative_intensity": null, "raman_active": true, "kinetic_energy": "F 90%", "motion": "stretches Y–F"}, {"frequency_cm-1": 364, "symmetry": "B1u (∥ c)", "relative_intensity": 100, "raman_active": false, "kinetic_energy": "F 73%, Y 27%", "motion": "stretches Y–F"}, {"frequency_cm-1": 371, "symmetry": "B3g", "relative_intensity": null, "raman_active": true, "kinetic_energy": "F 88%", "motion": "stretches Y–F"}, {"frequency_cm-1": 374, "symmetry": "Ag", "relative_intensity": null, "raman_active": true, "kinetic_energy": "F 76%, Y 23%", "motion": "stretches Y–F"}, {"frequency_cm-1": 378, "symmetry": "B3u (∥ a)", "relative_intensity": 24, "raman_active": false, "kinetic_energy": "F 69%, Y 30%", "motion": "stretches Y–F"}, {"frequency_cm-1": 378, "symmetry": "B2g", "relative_intensity": null, "raman_active": true, "kinetic_energy": "F 74%, Y 25%", "motion": "stretches Y–F"}, {"frequency_cm-1": 380, "symmetry": "B1g", "relative_intensity": null, "raman_active": true, "kinetic_energy": "F 83%, Y 17%", "motion": "stretches Y–F"}, {"frequency_cm-1": 419, "symmetry": "Ag", "relative_intensity": null, "raman_active": true, "kinetic_energy": "F 99%", "motion": "stretches Y–F"}, {"frequency_cm-1": 429, "symmetry": "B2g", "relative_intensity": null, "raman_active": true, "kinetic_energy": "F 97%", "motion": "stretches Y–F"}, {"frequency_cm-1": 434, "symmetry": "B1u (∥ c)", "relative_intensity": 1, "raman_active": false, "kinetic_energy": "F 67%, Y 32%", "motion": "stretches Y–F"}, {"frequency_cm-1": 442, "symmetry": "B3u (∥ a)", "relative_intensity": 0, "raman_active": false, "kinetic_energy": "F 98%", "motion": "stretches Y–F"}, {"frequency_cm-1": 447, "symmetry": "B1u (∥ c)", "relative_intensity": 0, "raman_active": false, "kinetic_energy": "F 97%", "motion": "stretches Y–F"}]}, "ground_state": {"method": "r²SCAN", "program": "dft", "energy_above_hull_meV_per_atom": 0, "magnetic_order": "none"}, "notes_on_the_results": {"notes": ["The Born charges, as means over directions and each element's atoms, are 1.18 for K, 3.43 for Y and −1.16 for F. A line's dipole needn't follow from the mean Born charges, since their principal values run from −1.60 to −0.79 for F."]}, "run_times": {"this_property": ["r²SCAN DFPT Γ-point phonons, permittivity and Born charges with their ground state (32 atoms, 24 k-points, further k-points of its own for the field's response): 90 s on 16 vCPUs (AMD EPYC)."]}}